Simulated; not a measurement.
{"formula": "InSn5", "space_group": "Cmmm", "property": "Mössbauer parameters", "of": {"nucleus": "119Sn"}, "method": {"name": "r²SCAN", "program": "dft", "known_error": "In our tests its isomer shifts missed 27 measured ones by 0.12 mm/s on average, and its splittings were typically a quarter off, and too large for tin(II)."}, "notes": ["The parameters are for atoms at rest. Velocities are for the γ ray of 23.87 keV. The splitting has the sign of eQVzz, for the excited level's tabulated quadrupole moment Q of −132 mb (Stone, IAEA, INDC(NDS)-0833, 2021). A site's number counts its element's sites in the structure's order.", "The isomer shift is against CaSnO₃ or SnO₂, from the density at the nucleus by a straight line that is fitted to the measured shifts of 27 sites. How well it ranks similar crystals hasn't been tested.", "Spin–orbit coupling is left out, which can move the gradients at and beside In and Sn. In our tests it moved some heavy elements' by next to nothing, and Bi's in Bi₂Se₃ by over half.", "Where the asymmetry is near 1, the signs and Vzz's axis say little.", "The remaining notes are on the crystal's structure and ground state.", "r²SCAN puts grey tin, the reference for Sn, about 0.1 eV per atom too far below white tin, the metal (against the real difference in Mehl et al., arXiv:2010.07168). So a metal's formation energy can be about 0.1 eV too high for each Sn atom, as our fit to measured intermetallics also finds, with a wide scatter. That changes its energy above the hull only where elemental Sn is a competing phase."], "caution": "The crystal's structure or ground state is in some doubt; see the notes after the results.", "values": {"sites": {"Sn1": {"isomer_shift_mm_per_s": 2.89, "quadrupole_splitting_mm_per_s": 0.37, "Vzz_1e21_V_per_m2": -3.95, "asymmetry": 0.9, "Vzz_axis": "along a"}, "Sn2": {"isomer_shift_mm_per_s": 2.9, "quadrupole_splitting_mm_per_s": -0.41, "Vzz_1e21_V_per_m2": 4.38, "asymmetry": 0.93, "Vzz_axis": "along b"}, "Sn3": {"isomer_shift_mm_per_s": 2.9, "quadrupole_splitting_mm_per_s": -0.33, "Vzz_1e21_V_per_m2": 3.55, "asymmetry": 0.88, "Vzz_axis": "along b"}}, "mean_isomer_shift_mm_per_s": 2.9}, "structure": {"cell": {"a": 4.212, "b": 15.694, "c": 4.917}, "sites": [["In", "2a", 0, 0, 0], ["Sn", "2c", 0.5, 0, 0.5], ["Sn", "4i", 0, 0.3316, 0], ["Sn", "4j", 0, 0.1647, 0.5]], "relaxed_in": "r²SCAN", "starting_structure": "a calculated one from the Alexandria database"}, "ground_state": {"method": "r²SCAN", "program": "dft", "energy_above_hull_meV_per_atom": 199, "magnetic_order": "none"}, "notes_on_the_results": {"notes": ["At Sn1, a coarser mesh of k-points changes the quadrupole splitting by 0.04 mm/s.", "At Sn2, a coarser mesh of k-points changes the quadrupole splitting by 0.05 mm/s.", "At Sn3, a coarser mesh of k-points changes the quadrupole splitting by 0.02 mm/s.", "By Löwdin's projections, Sn1's valence shell holds 1.64 s and 2.27 p electrons, of which the p orbital along the axis of Vzz holds 0.78 electrons, and the two across it 0.75 each on average; Sn2's valence shell holds 1.67 s and 2.27 p electrons, of which the p orbital along the axis of Vzz holds 0.73 electrons, and the two across it 0.77 each on average; Sn3's valence shell holds 1.68 s and 2.27 p electrons, of which the p orbital along the axis of Vzz holds 0.73 electrons, and the two across it 0.77 each on average. These counts move charge from anions to cations, so they compare only between sites with like neighbours, and to about 0.03 electron. In our tests an imbalance of under 0.2 electron followed the gradient poorly. In a few test crystals an s electron was worth about +3.6 mm/s of shift, and a p electron −0.4.", "The remaining notes are on the crystal's structure and ground state.", "Started from a learned potential's guess instead, DFT relaxes the crystal into another form, with space group Cmmm and 28.08 Å³ per atom, which is 7 meV per atom lower, and which the energy above the hull doesn't count."]}, "run_times": {"this_property": ["r²SCAN single point with electric field gradients (6 atoms, 2,496 k-points): 11 s on 16 vCPUs (AMD EPYC).", "r²SCAN single point with electric field gradients (6 atoms, 1,120 k-points): 22 s on 4 vCPUs (AMD EPYC).", "r²SCAN single point (6 atoms, 540 k-points): 36 s on 4 vCPUs (Intel Xeon).", "Together these used 6.8 vCPU-minutes."]}}